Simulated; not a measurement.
{"formula": "SrCrP2O7", "space_group": "P2_1/c", "property": "band gap and magnetic moments under pressure", "method": {"name": "r²SCAN+U (U = 1 eV on Cr), from cells of slightly less and more volume with the shape and atoms relaxed, at 0 K", "program": "dft", "known_error": "In our tests of r²SCAN on nine mostly stiff crystals without moments, the gap's dE/d ln V was on average 1.0 eV from the measured one and its dE/dP 7 meV per GPa, though a soft crystal's error per GPa can be many times that, and those tests say nothing of a magnet's slopes."}, "notes": ["The remaining notes are on the crystal's structure and ground state.", "In our tests on oxides, the gap in r²SCAN with a U missed measured ones by 0.5 eV on average, and was about as often too wide as too narrow.", "r²SCAN+U can choose the wrong magnetic order, or give one to a crystal that really has none."], "structure": {"cell": {"a": 5.441, "b": 8.302, "c": 13.639, "beta": 113.18}, "sites": [["Sr", "4e", 0.0081, 0.1574, 0.2215], ["Cr", "4e", 0.3206, 0.6448, 0.6108], ["P", "4e", 0.3285, 0.1973, 0.0141], ["P", "4e", 0.4072, 0.0389, 0.6612], ["O", "4e", 0.1244, 0.1815, 0.9013], ["O", "4e", 0.1842, 0.0616, 0.6995], ["O", "4e", 0.2577, 0.099, 0.0948], ["O", "4e", 0.3149, 0.1165, 0.5448], ["O", "4e", 0.3337, 0.6237, 0.7663], ["O", "4e", 0.3822, 0.6645, 0.472], ["O", "4e", 0.4748, 0.6351, 0.1498]], "relaxed_in": "r²SCAN+U (U = 1 eV on Cr)", "starting_structure": "a measured one from the Crystallography Open Database"}, "values": {"gap_slope_with_pressure_meV_per_GPa": 18.3, "gap_slope_with_log_volume_eV": -1.22, "least_direct_gap_slope_with_log_volume_eV": -1.21, "log_moment_slope_with_log_volume": 0.04, "hydrostatic_bulk_modulus_GPa": 66.7}, "ground_state": {"method": "r²SCAN+U", "program": "dft", "energy_above_hull_meV_per_atom": 0, "band_gap_eV": 2.7, "magnetic_order": "antiferromagnetic"}, "notes_on_the_results": {"notes": ["With 2% less and more volume (steps of 0.02 in ln V), and the shape and atoms relaxed, in the same magnetic order, the pressure changes by +1.39 and −1.28 GPa, which is a bulk modulus of 66.7 GPa. Each 1% of volume changes a by 0.35%, b by 0.25% and c by 0.32%, and the angles too.", "The r²SCAN+U gap changes by +26 meV when squeezed and by −23 meV when stretched, so dE/d ln V is −1.22 eV and dE/dP is 18.3 meV per GPa.", "The gap stays direct, so the least direct gap has nearly the same slope.", "The integral of the spin density's size, which is 0.37 μB per atom, changes by −0.09% when squeezed and by +0.08% when stretched, so d ln m/d ln V is 0.04."]}, "run_times": {"this_property": ["r²SCAN+U relaxation in a fixed cell, 7 runs (88 atoms, 36 k-points, spin-polarised): from 3.0 min (4 steps) to 4.5 min (7 steps) on 16 vCPUs (AMD EPYC), summing to 26 min.", "r²SCAN+U single point with band energies, 3 runs (88 atoms, 36 k-points, bands at 32 k-points, spin-polarised): 2.1 to 2.8 min each on 16 vCPUs (AMD EPYC), summing to 7.5 min.", "Together these used 9.0 vCPU-hours."]}}